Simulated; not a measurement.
{"formula": "SrAg2TeSe", "space_group": "P3m1", "property": "band gap", "method": {"name": "HSE06, without phonons or spin–orbit coupling, but for the values that name the coupling", "program": "dft", "known_error": "In our tests on 80 compounds of Cu or Ag, HSE06 missed the measured gap by 0.35 eV on average, and was usually too narrow."}, "notes": ["The change that spin–orbit coupling makes to the gap is from HSE06 made self-consistent with it."], "structure": {"cell": {"a": 4.533, "c": 7.465}, "sites": [["Ag", "1a", 0, 0, 0], ["Ag", "1b", "1/3", "2/3", 0.2314], ["Sr", "1c", "2/3", "1/3", 0.6442], ["Te", "1a", 0, 0, 0.3792], ["Se", "1b", "1/3", "2/3", 0.8646]], "relaxed_in": "r²SCAN+rVV10", "starting_structure": "a calculated one from the Open Quantum Materials Database"}, "values": {"band_gap_eV": 1.23, "gap_type": "direct", "valence_top_at": "Γ", "conduction_bottom_at": "Γ", "least_direct_gap_eV": 1.23, "band_gap_with_spin_orbit_eV": 1.0, "least_direct_gap_with_spin_orbit_eV": 1.0}, "ground_state": {"method": "r²SCAN+rVV10", "program": "dft", "energy_above_hull_meV_per_atom": 82, "band_gap_eV": 0.8, "band_gap_with_spin_orbit_eV": 0.6, "magnetic_order": "none"}, "run_times": {"this_property": ["HSE06 single point, 3 runs (5 atoms): from 8 s (36 k-points) to 35 s (144 k-points) on 16 vCPUs (Intel Xeon), summing to 66 s.", "HSE06+SOC single point (5 atoms, 36 k-points): 57 s on 16 vCPUs (Intel Xeon).", "Together these used 33 vCPU-minutes."]}}